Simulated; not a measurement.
{"formula": "Na3Y2PuO6", "space_group": "C2/m", "property": "refractive index and optical absorption", "method": {"name": "r²SCAN by independent particles, moved to HSE06's gap, without excitons, local fields, phonons or spin–orbit coupling", "program": "dft", "known_error": "We have no test on magnets, and in our tests on 54 other crystals with direct gaps over 1.2 eV, it missed the refractive index measured below the gap by 3% on average."}, "notes": ["Spin–orbit coupling, which is left out, splits a partly filled f shell, and may change the gap and this spectrum markedly.", "The onsets share the error of HSE06's gap. We have no test on such magnets, and in our tests on four magnetic dioxides of actinides HSE06 missed the measured gap by 0.3 eV on average.", "The remaining notes are on the crystal's structure and ground state.", "A partly filled 5f shell has several states in r²SCAN, and a calculation can end in one that is up to 0.1 eV per atom above the lowest, with another gap and another ranking of the magnetic orders.", "r²SCAN puts the filled 5f levels of plutonium too high and the empty ones too low, so the real gap may be much wider than r²SCAN's, as it was by 1.5 to 2 eV in our tests of three dioxides.", "With spin–orbit coupling a gap in r²SCAN is usually too narrow, so it needn't be nearer the real one than the gap without.", "r²SCAN can choose the wrong magnetic order, or give one to a crystal that really has none."], "caution": "Some of these results are doubtful; see the notes after them.", "structure": {"cell": {"a": 5.99, "b": 10.319, "c": 5.869, "beta": 110.07}, "sites": [["Na", "2a", 0, 0, 0], ["Na", "4g", 0, 0.3302, 0], ["Y", "4h", 0, 0.1661, 0.5], ["Pu", "2d", 0, 0.5, 0.5], ["O", "4i", 0.2295, 0, 0.7163], ["O", "8j", 0.2432, 0.3293, 0.7141]], "relaxed_in": "r²SCAN", "starting_structure": "a calculated one from the Alexandria database"}, "values": {"refractive_index_at_long_wavelengths": 1.86, "electronic_permittivity": 3.45, "refractive_index_at_589_nm": 1.9, "refractive_index_at_589_nm_by_polarisation": {"nearly perpendicular to the ab plane": 1.79, "at 31° from b": 1.95, "at 31° from a": 1.96}, "birefringence_at_long_wavelengths": 0.146, "birefringence_at_589_nm": 0.17, "abbe_number": 25, "onset_of_direct_absorption_at_1_per_μm_eV": 3.24, "onset_above_band_gap_eV": 0.29, "onset_of_direct_absorption_at_10_per_μm_eV": 4.03, "direct_absorption_at_589_nm_per_μm": 0, "efficiency_of_an_ideal_solar_cell_0.5_μm_thick_by_direct_absorption_percent": 2.4}, "ground_state": {"method": "r²SCAN", "program": "dft", "energy_above_hull_meV_per_atom": 17, "magnetic_order": "antiferromagnetic"}, "notes_on_the_results": {"notes": ["Every transition is moved up by 1.76 eV, which makes the least direct gap 2.95 eV, as in HSE06. That is also its band gap.", "The transition across r²SCAN's least direct gap is forbidden or nearly so: its Kane energy 2|p|²/m is under 0.01 eV. No transition at that point up to 3.0 eV higher has a mean Kane energy of 1 eV.", "Some polarisation reaches 1 per μm at 2.95 eV, and at 3.69 eV all of them do, a spread of 0.74 eV. The first polarisation lies at 18° from b and the last at 33° from a, 81° apart. In between, the strongest absorption falls back to 0.13 per μm, at 3.20 eV.", "Up to 10 eV, the mean ε₂, smoothed by 0.1 eV, has peaks of 1.3 at 4.7 eV and 3.6 at 8.0 eV.", "Sunlight (AM1.5G) offers 2.2 mA/cm² above the band gap of 2.95 eV, of which a film 500 nm thick on a mirror, with no reflection at its front, absorbs 1.0. With only the radiative loss of a perfect absorber with that gap, a film's efficiency would be 2.4%. That is as uncertain as the absorption near the edge.", "The shift exceeds the gap that it corrects, so the strength of the absorption near the edge is uncertain. Where that absorption is strong, the index is uncertain too, even at long wavelengths. In a magnet one shift for all transitions is crude, and those within an ion's own shell, which colour many such crystals, are missing. With Pu, spin–orbit coupling could lower the edge by anything from almost nothing to about 1.2 eV, and no value from this spectrum is corrected for that. If p, d or f levels of Pu form a band edge, spin–orbit coupling mixes them, which can brighten a weak or forbidden transition, though not one that parity forbids, and can shrink the spread between polarisations. r²SCAN misplaces the f levels of Pu, so the transitions from or to them are unreliable.", "The remaining notes are on the crystal's structure and ground state.", "The ground state's moments on plutonium are the spins alone, without the orbital moments that spin–orbit coupling brings. The real moments on plutonium, and their order, may be quite different, or they may vanish."]}, "run_times": {"this_property": ["HSE06 single point with band energies, 2 runs (24 atoms, 18 k-points, bands at 6 k-points, spin-polarised): 13 to 31 min each on 16 vCPUs (Intel Xeon).", "PBEsol+U single point, 2 runs (24 atoms, 12 k-points, spin-polarised): 23 s to 5.2 min each on 4 vCPUs (Intel Xeon).", "PBEsol+U search for the lowest filling of the orbitals (24 atoms, 12 k-points, spin-polarised, light settings): 3.2 min on 4 vCPUs (Intel Xeon).", "r²SCAN single point with independent-particle optics, 2 runs (24 atoms, 144 k-points, spin-polarised): 5.6 min (1 k-point for the optics, 75 empty bands) and 37 min (117 empty bands, k·p interpolation between the k-points) on 16 vCPUs (Intel Xeon).", "Together these used 24 vCPU-hours."]}}